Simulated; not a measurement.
{"series": "On surfaces of HfF₄, AlCl(CH₃)₂ hands one CH₃ to a metal atom, and leaves with one of the surface's halogen atoms", "what_changes": "the face or the site", "about": "These values are gathered from the members' own records, and the series may have further members that aren't given here. A pair of members is compared in the methods that have both. The methods disagree on it if two put it in opposite orders, each by more than any stated margin, and it's otherwise too close to tell if one is within that margin. Signs are counted likewise. A percentage is null where the mean size is within the margin. Agreement between methods doesn't show that they're right.", "quantities": [{"quantity": "the largest rise on the whole way from the reactants to the products, any desorption included, in eV", "methods_and_checks": ["A model of a step in thermal atomic layer etching. Materials and reagents are varied systematically, so this pair needn't be a known or workable etch. A star marks what is bound to the surface. Each gas is the one written molecule, though some would condense or form dimers, as those of Al and Ga do strongly. Plane-wave PAW DFT on slabs in the DFT code, with no zero-point terms. A learned potential proposed the structures, r²SCAN+rVV10 converged them, and any other method is a single point on those. This sort missed our check against the temperatures at which chlorosilanes begin to exchange Cl for F on fluoride powders, which tests only an order. Over 14 cases, the path's highest point over the free reagent in r²SCAN+rVV10 put 16 of 22 like pairs (73%) in the measured order, where the mark was 75% and chance gives 50%. No other reagent or sort of surface was tested. Si(CH₃)₄, which doesn't react, lay above SiCl₄ on 5 of the 5 fluorides that have both values, where the mark was 5 of 6. No single step's measured barrier was found. RPBE has no dispersion term, so can put a state that dispersion binds, as it does a large adsorbed molecule, far too high. The methods' agreement is therefore also counted without it. A search with twice the effort and another seed led DFT to a highest saddle or a product over 0.1 eV lower in 8 of 28 repeated cases (by up to 1.19 eV), and to another sort of outcome in 3. On bare oxides alone, it found a lower one in 4 of 7. "]}, {"quantity": "the saddle's energy from the gas, in eV", "methods_and_checks": ["A model of a step in thermal atomic layer etching. Materials and reagents are varied systematically, so this pair needn't be a known or workable etch. A star marks what is bound to the surface. Each gas is the one written molecule, though some would condense or form dimers, as those of Al and Ga do strongly. Plane-wave PAW DFT on slabs in the DFT code, with no zero-point terms. A learned potential proposed the structures, r²SCAN+rVV10 converged them, and any other method is a single point on those. This sort missed our check against the temperatures at which chlorosilanes begin to exchange Cl for F on fluoride powders, which tests only an order. Over 14 cases, the path's highest point over the free reagent in r²SCAN+rVV10 put 16 of 22 like pairs (73%) in the measured order, where the mark was 75% and chance gives 50%. No other reagent or sort of surface was tested. Si(CH₃)₄, which doesn't react, lay above SiCl₄ on 5 of the 5 fluorides that have both values, where the mark was 5 of 6. No single step's measured barrier was found. RPBE has no dispersion term, so can put a state that dispersion binds, as it does a large adsorbed molecule, far too high. The methods' agreement is therefore also counted without it. A search with twice the effort and another seed led DFT to a highest saddle or a product over 0.1 eV lower in 8 of 28 repeated cases (by up to 1.19 eV), and to another sort of outcome in 3. On bare oxides alone, it found a lower one in 4 of 7. "]}, {"quantity": "the adsorption energy, in eV", "methods_and_checks": ["A model of a step in thermal atomic layer etching. Materials and reagents are varied systematically, so this pair needn't be a known or workable etch. A star marks what is bound to the surface. Each gas is the one written molecule, though some would condense or form dimers, as those of Al and Ga do strongly. Plane-wave PAW DFT on slabs in the DFT code, with no zero-point terms. A learned potential proposed the structures, r²SCAN+rVV10 converged them, and any other method is a single point on those. This sort missed our check against the temperatures at which chlorosilanes begin to exchange Cl for F on fluoride powders, which tests only an order. Over 14 cases, the path's highest point over the free reagent in r²SCAN+rVV10 put 16 of 22 like pairs (73%) in the measured order, where the mark was 75% and chance gives 50%. No other reagent or sort of surface was tested. Si(CH₃)₄, which doesn't react, lay above SiCl₄ on 5 of the 5 fluorides that have both values, where the mark was 5 of 6. No single step's measured barrier was found. RPBE has no dispersion term, so can put a state that dispersion binds, as it does a large adsorbed molecule, far too high. The methods' agreement is therefore also counted without it. A search with twice the effort and another seed led DFT to a highest saddle or a product over 0.1 eV lower in 8 of 28 repeated cases (by up to 1.19 eV), and to another sort of outcome in 3. On bare oxides alone, it found a lower one in 4 of 7. "], "members": [{"member": "HfF₄(100)", "note": "F* + AlCl(CH₃)₂ → CH₃* + AlFCl(CH₃). The gas is bound as an adduct, by its Al to the surface's F. Its own record lists a doubt.", "r²SCAN+rVV10": -1.85, "HSE06-D3(BJ)": -1.74, "rev-vdW-DF2": -1.45, "RPBE": -0.3, "ωB97M-V": -1.82}, {"member": "HfF₄(100) with one added HfF₄ unit", "note": "F* + AlCl(CH₃)₂ → CH₃* + AlFCl(CH₃). The gas is bound as an adduct, by its Al to the surface's F. Its starting surface lies 0.1 eV above its lowest form. Its own record lists a doubt.", "r²SCAN+rVV10": -1.94, "HSE06-D3(BJ)": -1.8, "rev-vdW-DF2": -1.5, "RPBE": -0.13, "ωB97M-V": -1.99}, {"member": "amorphous HfF₄", "note": "F* + AlCl(CH₃)₂ → CH₃* + AlFCl(CH₃). The gas is bound as an adduct, by its Al to the surface's F. A ligand has all but passed to the surface. Its own record lists a doubt.", "r²SCAN+rVV10": -1.83, "HSE06-D3(BJ)": -1.8, "rev-vdW-DF2": -1.55, "RPBE": -0.67, "ωB97M-V": -1.83}], "agreement": {"margin": 0.03, "all methods but RPBE": {"on_each_member's_sign": {"agree": 3, "disagree": 0}, "on_each_pair's_order": {"agree": 1, "disagree": 1, "too_close_to_tell": 1}}, "all methods": {"on_each_member's_sign": {"agree": 3, "disagree": 0}, "on_each_pair's_order": {"agree": 0, "disagree": 2, "too_close_to_tell": 1}}, "HSE06-D3(BJ) against r²SCAN+rVV10": {"on_each_member's_sign": {"agree": 3, "disagree": 0}, "on_each_pair's_order": {"agree": 1, "disagree": 0, "too_close_to_tell": 2}, "mean_difference": 0.0933, "mean_absolute_difference_as_percent_of_the_mean_size": 5.0, "mean_absolute_difference_in_changes_between_members_as_percent_of_their_mean_size": 100.0}, "rev-vdW-DF2 against r²SCAN+rVV10": {"on_each_member's_sign": {"agree": 3, "disagree": 0}, "on_each_pair's_order": {"agree": 1, "disagree": 1, "too_close_to_tell": 1}, "mean_difference": 0.373, "mean_absolute_difference_as_percent_of_the_mean_size": 19.9, "mean_absolute_difference_in_changes_between_members_as_percent_of_their_mean_size": 145.5}, "ωB97M-V against r²SCAN+rVV10": {"on_each_member's_sign": {"agree": 3, "disagree": 0}, "on_each_pair's_order": {"agree": 2, "disagree": 0, "too_close_to_tell": 1}, "mean_difference": -0.00667, "mean_absolute_difference_as_percent_of_the_mean_size": 1.4, "mean_absolute_difference_in_changes_between_members_as_percent_of_their_mean_size": 72.7}, "RPBE against r²SCAN+rVV10": {"on_each_member's_sign": {"agree": 3, "disagree": 0}, "on_each_pair's_order": {"agree": 0, "disagree": 2, "too_close_to_tell": 1}, "mean_difference": 1.51, "mean_absolute_difference_as_percent_of_the_mean_size": 80.4, "mean_absolute_difference_in_changes_between_members_as_percent_of_their_mean_size": 590.9}}}, {"quantity": "the reaction energy, in eV", "methods_and_checks": ["A model of a step in thermal atomic layer etching. Materials and reagents are varied systematically, so this pair needn't be a known or workable etch. A star marks what is bound to the surface. Each gas is the one written molecule, though some would condense or form dimers, as those of Al and Ga do strongly. Plane-wave PAW DFT on slabs in the DFT code, with no zero-point terms. A learned potential proposed the structures, r²SCAN+rVV10 converged them, and any other method is a single point on those. This sort missed our check against the temperatures at which chlorosilanes begin to exchange Cl for F on fluoride powders, which tests only an order. Over 14 cases, the path's highest point over the free reagent in r²SCAN+rVV10 put 16 of 22 like pairs (73%) in the measured order, where the mark was 75% and chance gives 50%. No other reagent or sort of surface was tested. Si(CH₃)₄, which doesn't react, lay above SiCl₄ on 5 of the 5 fluorides that have both values, where the mark was 5 of 6. No single step's measured barrier was found. RPBE has no dispersion term, so can put a state that dispersion binds, as it does a large adsorbed molecule, far too high. The methods' agreement is therefore also counted without it. A search with twice the effort and another seed led DFT to a highest saddle or a product over 0.1 eV lower in 8 of 28 repeated cases (by up to 1.19 eV), and to another sort of outcome in 3. On bare oxides alone, it found a lower one in 4 of 7. "], "members": [{"member": "HfF₄(100)", "note": "F* + AlCl(CH₃)₂ → CH₃* + AlFCl(CH₃). Its own record lists a doubt.", "r²SCAN+rVV10": 0.34, "HSE06-D3(BJ)": 0.31, "rev-vdW-DF2": 0.37, "RPBE": 0.49, "ωB97M-V": 0.31}, {"member": "HfF₄(100) with one added HfF₄ unit", "note": "F* + AlCl(CH₃)₂ → CH₃* + AlFCl(CH₃). The surfaces before and after are each in the lowest form that was found with the ligand on that atom, and not the path's own. Any moves count from a rebuilt surface, 0.09 eV below the prepared one in r²SCAN+rVV10, in which the Hf atom has 6 F as neighbours. r²SCAN+rVV10 chose those forms, and in rev-vdW-DF2, RPBE and HSE06-D3(BJ) the path's own starting surface is lower. Its own record lists a doubt.", "r²SCAN+rVV10": 0.46, "rev-vdW-DF2": 0.26, "RPBE": -0.2, "HSE06-D3(BJ)": 0.25, "ωB97M-V": 0.45}, {"member": "amorphous HfF₄", "note": "F* + AlCl(CH₃)₂ → CH₃* + AlFCl(CH₃). Its own record lists a doubt.", "r²SCAN+rVV10": 0.38, "HSE06-D3(BJ)": 0.31, "rev-vdW-DF2": 0.32, "RPBE": 0.3, "ωB97M-V": 0.35}], "agreement": {"margin": 0.03, "all methods but RPBE": {"on_each_member's_sign": {"agree": 3, "disagree": 0}, "on_each_pair's_order": {"agree": 0, "disagree": 3}}, "all methods": {"on_each_member's_sign": {"agree": 2, "disagree": 1}, "on_each_pair's_order": {"agree": 0, "disagree": 3}}, "HSE06-D3(BJ) against r²SCAN+rVV10": {"on_each_member's_sign": {"agree": 3, "disagree": 0}, "on_each_pair's_order": {"agree": 0, "disagree": 2, "too_close_to_tell": 1}, "mean_difference": -0.103, "mean_absolute_difference_as_percent_of_the_mean_size": 26.3, "mean_absolute_difference_in_changes_between_members_as_percent_of_their_mean_size": 150.0}, "rev-vdW-DF2 against r²SCAN+rVV10": {"on_each_member's_sign": {"agree": 3, "disagree": 0}, "on_each_pair's_order": {"agree": 0, "disagree": 3}, "mean_difference": -0.0767, "mean_absolute_difference_as_percent_of_the_mean_size": 24.6, "mean_absolute_difference_in_changes_between_members_as_percent_of_their_mean_size": 191.7}, "ωB97M-V against r²SCAN+rVV10": {"on_each_member's_sign": {"agree": 3, "disagree": 0}, "on_each_pair's_order": {"agree": 3, "disagree": 0}, "mean_difference": -0.0233, "mean_absolute_difference_as_percent_of_the_mean_size": 5.9, "mean_absolute_difference_in_changes_between_members_as_percent_of_their_mean_size": 16.7}, "RPBE against r²SCAN+rVV10": {"on_each_member's_sign": {"agree": 2, "disagree": 1}, "on_each_pair's_order": {"agree": 0, "disagree": 3}, "mean_difference": -0.197, "mean_absolute_difference_as_percent_of_the_mean_size": 75.4, "mean_absolute_difference_in_changes_between_members_as_percent_of_their_mean_size": 675.0}}}]}